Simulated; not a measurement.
{"formula": "YRu4P12", "space_group": "Im-3", "property": "Bader charges", "method": {"name": "r²SCAN, with Bader's analysis of the density", "program": "our DFT code", "known_error": "In our tests on over 100 crystals, our DFT code's and VASP's mean charges of an element differed by 0.01 e in the median, and by about 0.3 e at most, in perchlorates, where our DFT code's match a calculation with all the electrons."}, "notes": ["A Bader charge is not an oxidation state: in a salt it's usually smaller, and in an alloy it also counts how the atoms share the space.", "Our own script averages the atoms' charges, and gives any maximum of the density on a bond between two like atoms of a non-metal or metalloid to those atoms.", "Electrons between the atoms, as in an electride, count as an atom's unless the density has a maximum there."], "structure": {"cell": {"a": 8.052}, "sites": [["Y", "2a", 0, 0, 0], ["Ru", "8c", 0.25, 0.25, 0.25], ["P", "24g", 0, 0.1427, 0.357]], "relaxed_in": "r²SCAN", "starting_structure": "a calculated one from the Materials Cloud three-dimensional crystals database, as copied in the data set Massive Atomic Diversity"}, "values": {"mean_charges_e": {"Y": 1.9, "Ru": 0.04, "P": -0.17}, "mean_basin_volumes_Å3": {"Y": 14.8, "Ru": 15.1, "P": 15.5}}, "ground_state": {"method": "r²SCAN", "program": "our DFT code", "energy_above_hull_meV_per_atom": 50, "magnetic_order": "none"}, "run_times": {"this_property": ["Our DFT code, r²SCAN single point with Bader charges (17 atoms, 7×7×7 k-mesh): 74 s on 4 vCPUs (Intel Xeon)."]}}